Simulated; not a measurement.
{"formula": "CaI2", "space_group": "P-3m1", "property": "relaxed structure and ground state", "method": {"name": "OFR2", "program": "VASP 6.6.1", "in_general": "The crystal is relaxed with density functional theory in VASP, a plane-wave PAW code, using OFR2, a meta-GGA functional that takes the density's Laplacian in place of the orbitals' kinetic energy, with spin. DFT starts from a learned potential's guess (PET-MAD or PET-OMat) where that lies near the starting structure, and from the starting structure too where the guess goes far. A few collinear magnetic orders are tried wherever a moment survives, and the relaxation keeps the starting symmetry unless such an order lowers it. All this is at 0 K, for perfectly ordered crystals, without zero-point energy, spin–orbit coupling, a Hubbard U or long-range dispersion forces. VASP gives the energies, forces and stresses, and our own optimiser moves the atoms and the cell, with the stress corrected for the finite cutoff. In our tests 14 of 17 magnets with up to four atoms gave a result, for 4 to 38 core-hours each, and most larger ones hadn't after three hours on 16 CPUs. Its stress missed its energy's slope by enough to move the volumes of elemental H, Mn and Fe by 4 to 5%, and its forces on Zr were noisy by up to 0.08 eV/Å. Two elements that it doesn't take here converged in it to energies that seem too low by over 0.1 eV per atom, and a compound could do the same.", "caveats": ["Spin–orbit coupling, which is left out, may narrow this gap. In our tests on 207 iodides, pooled over methods from PBE and r²SCAN to hybrids and G₀W₀, it took 0.2 eV off the gap in the median, and up to 0.5.", "In our tests this functional took one or more elements, which it isn't run on, to energies that seem too low by over 0.1 eV per atom. A compound could do the same."]}, "values": {"volume_Å3_per_atom": 39.87, "density_g_per_cm3": 4.08, "formation_energy_eV_per_atom": -1.71, "band_gap_eV": 3.75, "least_direct_gap_eV": 4.47, "magnetic_order": "none"}, "structure": {"cell": {"a": 4.437, "c": 7.015}, "sites": [["Ca", "1a", 0, 0, 0], ["I", "2d", "1/3", "2/3", 0.2508]], "relaxed_in": "OFR2", "starting_structure": "a calculated one from the Materials Project", "before_relaxation": {"space_group": "P-3m1", "cell": {"a": 4.529, "c": 7.21}, "sites": [["Ca", "1a", 0, 0, 0], ["I", "2d", "1/3", "2/3", 0.2443]]}}, "measured": ["Measured at an unlisted temperature: a = 4.480 Å and c = 6.960 Å (Wyckoff, Crystal Structures, volume 1, 1963; COD 9009097). The relaxed volume is 1.1% smaller. Only the cell is compared, since that entry's coordinates are uncertain."], "notes_on_the_results": {"notes": ["Relaxed CaI₂: space group P-3m1, 3 atoms in the primitive cell, 39.87 Å³ per atom, 4.08 g/cm³", "Neighbours: Ca has 6 I at 3.11 Å [CaI₆ octahedron]. I has 3 Ca at 3.11 Å.", "The strongest bonds, judged by their lengths, form layers, and the shortest contact between those is I–I at 4.33 Å.", "Formation energy: −1.710 eV per atom, from fcc Ca (space group Fm-3m) and solid I₂ (space group Cmce).", "Magnetism: no moments survive from a start with parallel spins.", "Band gap (OFR2): 3.75 eV, indirect, from Γ to M. The least direct gap is 4.47 eV, at a point near k = (0, 0.33, 0.17). Spin–orbit coupling, which is left out, may narrow this gap. In our tests on 207 iodides, pooled over methods from PBE and r²SCAN to hybrids and G₀W₀, it took 0.2 eV off the gap in the median, and up to 0.5. Here k is in the reciprocal axes of the conventional cell."]}, "run_times": {"this_calculation": ["VASP, OFR2 single point (3 atoms, 48 k-points, spin-polarised, light settings): 40 s on 4 vCPUs (AMD EPYC).", "The learned potential PET-OMat, finite-difference Hessian to precondition DFT's relaxation, 2 runs (3 atoms): 7 to 11 s each on 4 vCPUs (AMD EPYC).", "VASP, OFR2 relaxation, 2 runs (3 atoms): 9.9 min (240 k-points, 3 steps) and 12 min (48 k-points, 5 steps) on 4 vCPUs (AMD EPYC).", "VASP, OFR2 single point with band energies (3 atoms, 100 k-points, bands at 101 k-points): 2.4 min on 4 vCPUs (AMD EPYC).", "Together these used 1.7 vCPU-hours."]}}